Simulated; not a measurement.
{"formula": "CdMo6S8", "space_group": "R-3", "property": "plasma frequency and Fermi velocity", "method": {"name": "r²SCAN", "program": "The DFT code and BoltzTraP2 26.3.1", "known_error": "In our tests on 28 metals, its plasma frequencies missed the measured ones by 13% in the median and were mostly too high, most of all in the magnets Fe and FeSn, at 1.7 and 2.6 times the measured."}, "notes": ["BoltzTraP2 interpolated the bands from 1136 irreducible k-points. The sums over the Fermi surface are at 300 K, without spin–orbit coupling. The plasma frequency is Drude's, unscreened. All electrons are taken to have one mean free path λ, which isn't calculated. Correlations that make electrons heavier are left out."], "values": {"plasma_frequency_eV": 1.74, "rms_fermi_velocity_1e5_m_per_s": 1.86, "resistivity_times_mean_free_path_1e-16_ohm_m2": 32.2, "lowest_plasma_frequency_eV": 1.66, "highest_plasma_frequency_eV": 1.88, "resistivity_times_mean_free_path_along_best_axis_1e-16_ohm_m2": 28.3, "resistivity_times_mean_free_path_along_worst_axis_1e-16_ohm_m2": 34.5}, "structure": {"cell": {"a": 9.42, "c": 10.834}, "sites": [["Cd", "3a", 0, 0, 0], ["Mo", "18f", 0.0145, 0.1718, 0.3962], ["S", "6c", 0, 0, 0.2259], ["S", "18f", 0.0169, 0.3833, 0.2535]], "relaxed_in": "r²SCAN", "starting_structure": "a calculated one from the Materials Project"}, "ground_state": {"method": "r²SCAN", "program": "dft", "energy_above_hull_meV_per_atom": 4, "magnetic_order": "none"}, "notes_on_the_results": {"notes": ["The plasma frequency is 1.66 eV in the ab plane and 1.88 along c, with a root mean square of 1.74. On their own k-mesh, these sums have 0.61 states per eV and atom at the Fermi level.", "The resistivity times λ is 34.5 × 10⁻¹⁶ Ω m² in the ab plane and 28.3 along c, with a harmonic mean of 32.2.", "The remaining notes are on the crystal's structure and ground state.", "The ground state's Fermi level lies about 0.4 eV below a gap of about 0.7 eV, with 2 holes between them for every 15 atoms."]}, "run_times": {"this_property": ["r²SCAN single point with band energies, 7 runs (15 atoms, 196 k-points): from 12 s (bands at 46 k-points) to 41 s (bands at 1,136 k-points) on 16 vCPUs (AMD EPYC), summing to 2.9 min.", "BoltzTraP2, band interpolation and Boltzmann transport, 4 runs (15 atoms, 5 bands): from 3 s (46 irreducible k-points) to 6 s (1,136 irreducible k-points) on 4 vCPUs (AMD EPYC), summing to 17 s.", "Together these used 48 vCPU-minutes."]}}